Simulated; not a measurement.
{"formula": "Ba4PtSeBr2", "space_group": "P2/m", "property": "electric field gradients and quadrupole couplings", "method": {"name": "r²SCAN+rVV10", "program": "dft", "known_error": "In our tests on 74 crystals, none a known magnet or with a U, 83 quadrupole couplings lay typically 10% from the measured ones, but small ones can be far off, and in four salts with nearly degenerate d orbitals Fe's Mössbauer splittings were mostly 1.6 to 3 times too large."}, "notes": ["The gradients are for atoms at rest. Vzz is the tensor's principal value of largest size. A coupling is the size of eQVzz/h, for the isotope's tabulated quadrupole moment Q (Stone, IAEA, INDC(NDS)-0833, 2021). A site's number counts its element's sites in the structure's order.", "Spin–orbit coupling is left out, which can move the gradients at and beside Pt. In our tests it moved some heavy elements' by next to nothing, and Bi's in Bi₂Se₃ by over half.", "The gradients are those of the magnetic state, whose order, uneven filling of the orbitals or slight distortion can give a site a gradient or an asymmetry that the structure's symmetry forbids. Where it makes a site's atoms differ, the largest is given. An NQR line leaves out the hyperfine field of that order, which would split it."], "caution": "Some of these results are doubtful; see the notes after them.", "structure": {"cell": {"a": 8.208, "b": 4.531, "c": 8.269, "beta": 108.43}, "sites": [["Ba", "2m", 0.2501, 0, 0.7728], ["Ba", "2n", 0.2227, 0.5, 0.2134], ["Pt", "1a", 0, 0, 0], ["Se", "1e", 0.5, 0.5, 0], ["Br", "1f", 0, 0.5, 0.5], ["Br", "1g", 0.5, 0, 0.5]], "relaxed_in": "r²SCAN+rVV10", "starting_structure": "a calculated one from the Alexandria database"}, "values": {"sites": {"Ba1": {"Vzz_1e21_V_per_m2": -3.15, "asymmetry": 0.05, "isotope": "137Ba", "quadrupole_coupling_size_MHz": 18.0, "highest_NQR_line_MHz": 8.99}, "Ba2": {"Vzz_1e21_V_per_m2": -2.9, "asymmetry": 0.11, "isotope": "137Ba", "quadrupole_coupling_size_MHz": 16.5, "highest_NQR_line_MHz": 8.29}, "Pt": {"Vzz_1e21_V_per_m2": null}, "Se": {"Vzz_1e21_V_per_m2": 2.62, "asymmetry": 0.03}, "Br1": {"Vzz_1e21_V_per_m2": -2.36, "asymmetry": 0.9, "Vzz_axis": "at 69° to its shortest bond (to Ba)", "isotope": "79Br", "quadrupole_coupling_size_MHz": 17.6, "highest_NQR_line_MHz": 9.95}, "Br2": {"Vzz_1e21_V_per_m2": 1.87, "asymmetry": 0.78, "Vzz_axis": "at 16° to its shortest bond (to Ba)", "isotope": "79Br", "quadrupole_coupling_size_MHz": 13.9, "highest_NQR_line_MHz": 7.63}}}, "ground_state": {"method": "r²SCAN+rVV10", "program": "dft", "energy_above_hull_meV_per_atom": 37, "magnetic_order": "ferromagnetic", "kind_of_order_is_decided_in_this_method": false}, "notes_on_the_results": {"notes": ["In 10²¹ V/m², Vzz comes out as −18.5 (asymmetry 0.54) at Pt. That isn't given as a value, since it's what is left of large parts that cancel, on which our codes have disagreed.", "By Löwdin's projections, Br1's p orbital along the axis of Vzz holds 1.79 electrons, and the two across it 1.80 each on average; Br2's p orbital along the axis of Vzz holds 1.80 electrons, and the two across it 1.81 each on average. These counts move charge from anions to cations, so they compare only between sites with like neighbours, and to about 0.03 electron. In our tests an imbalance of under 0.2 electron followed the gradient poorly.", "At Ba1, Ba2 and Se, a coarser mesh of k-points may change the gradient by up to a quarter, or by 0.04 × 10²¹ V/m² where it is small.", "Where the asymmetry is near 1, Vzz's sign and axis say little.", "The remaining notes are on the crystal's structure and ground state.", "The magnetic order is undecided, since a rougher run with opposed spins, which are slight within the atomic spheres, ended near or below parallel spins and wasn't followed up. DFT often gives a metal weak moments that the real one lacks, so this one's may not be real."]}, "run_times": {"this_property": ["r²SCAN+rVV10 single point with electric field gradients, 2 runs (8 atoms, spin-polarised): 1.7 min (616 k-points) and 3.5 min (1,296 k-points) on 16 vCPUs (Intel Xeon).", "r²SCAN+rVV10 single point (8 atoms, 300 k-points, spin-polarised): 1.9 min on 16 vCPUs (Intel Xeon).", "Together these used 1.9 vCPU-hours."]}}